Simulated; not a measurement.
{"formula": "Mg6PdAu2", "space_group": "P-3m1", "property": "orbital make-up of the electronic states", "method": {"name": "r²SCAN, with Löwdin's projections of the states", "program": "our DFT code", "known_error": "In our tests on 61 crystals, our DFT code and VASP agreed within 0.05 eV on a centre and 1 point on a share nine times in ten, but another choice of orbitals often changes a share by 10 to 60% of itself, and typically moves a centre by 0.1 eV, or by 0.3 for an early metal's d and 0.7 for a metal's p."}, "notes": ["Our DFT code projects the states on free atoms' orbitals, made orthogonal by Löwdin's method, and our own script averages over energy, so counts and shares are approximate.", "A shell's centre is the mean energy of the middle 80% of its filled states, over all its element's atoms, and its marks are the means around their 10% and 90% points. Its count includes its share of the bonds, so a formally empty shell has one too.", "Energies are from the Fermi level, and states are counted down to −12 eV. A shell may have gaps between its marks, so its centre is a mean and needn't be a level. Weight in a distant band can pull a mark far out, and the centre too.", "Densities of states are of both spins, and are converged to about 5%, except beside narrow peaks and in dips. Those at the Fermi level are averaged over about 0.1 eV, so beside a steep edge they take in its tail.", "These states are calculated without spin–orbit coupling, which would split Au 5d."], "caution": "Some of these results are doubtful; see the notes after them.", "values": {"filled_shells": {"Pd 4d": {"electrons_per_atom": 9.7, "centre_eV": -3.04, "lower_mark_eV": -4.2, "upper_mark_eV": -2.2}, "Au 5d": {"electrons_per_atom": 9.8, "centre_eV": -5.21, "lower_mark_eV": -5.6, "upper_mark_eV": -4.4}}, "states_at_the_fermi_level_per_eV_per_atom": 0.3, "mean_states_per_eV_per_atom_in_ranges_from_the_fermi_level": {"−1.5 to 0 eV": 0.33, "−0.3 to 0 eV": 0.32, "0 to 0.3 eV": 0.26, "0 to 1.5 eV": 0.26}, "shares_at_the_fermi_level_percent": {"Pd 4d": 5, "Au 5d": 3, "the rest": 91}, "states_at_the_fermi_level_per_eV_per_atom_of_its_element": {"Pd 4d": 0.14, "Au 5d": 0.041}}, "structure": {"cell": {"a": 4.669, "c": 8.675}, "sites": [["Mg", "2c", 0, 0, 0.3], ["Mg", "2d", "1/3", "2/3", 0.0872], ["Mg", "2d", "1/3", "2/3", 0.4371], ["Pd", "1a", 0, 0, 0], ["Au", "2d", "1/3", "2/3", 0.7552]], "relaxed_in": "r²SCAN", "starting_structure": "a calculated one from the Alexandria database"}, "ground_state": {"method": "r²SCAN", "program": "our DFT code", "energy_above_hull_meV_per_atom": 62, "magnetic_order": "none"}, "notes_on_the_results": {"notes": ["Within 1.5 eV of the Fermi level the density of states, per eV and atom and averaged over about 0.1 eV, is highest (0.37) at −1.05 eV. Within 1.5 eV of the Fermi level it is lowest (0.22) at +1.40 eV.", "The rest of the states lies in shells that aren't named, such as most elements' outer s, or in no orbital, as between the atoms. At the Fermi level it is so large that the named shells are a poor description. Most metals' empty p shells aren't projected on, so their neighbours' counts and shares take in part of that weight."]}, "run_times": {"this_property": ["Our DFT code, r²SCAN single point with density of states (9 atoms, 324 k-points, 2,048-point k-mesh for the density of states): 10 s on 16 vCPUs (AMD EPYC)."]}}